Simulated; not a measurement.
{"subject": "A step of wet etching: the Si–N bond of SiF₂–NH in the ring SiF₂NH(SiH₂NH)₂, attacked in water by water, with 3 further water molecules", "context": "The cluster is a free molecule that stands for one site of silicon nitride, with no lattice to hold it. The etchant is met in rinses and every aqueous bath. Clusters and etchants are crossed systematically, so this needn't be a workable etch, and one step's rate isn't a film's etch rate.", "cluster_smiles": "F[Si:1]1(F)N[SiH2]N[SiH2][NH:2]1", "etchant_smiles": "[OH2:3]", "numbered_atoms": "1 is the centre, 2 leaves it, and 3 or an atom like it attacks. Protons on N, O, S and halogens are free to move, so the names are of the starting forms.", "total_charge": 0, "method": {"search": "A learned potential (OrbMol-v2), with a correction for the solvent that we fitted to DFT, searched at random for the complexes, intermediates and saddles, with protons passing directly or by way of the other molecules. It kept only paths on which the named etchant breaks the named bond, though a water may bind the centre too, and which leave the cluster's other bonds whole. So an attack by another of the molecules, on another bond or on a capping group may be faster. Most of that search ran on a quicker network that we taught to copy the potential, which then refined the lowest. All structures are closed shells, so no path by way of radicals, or of the solid's own electrons and holes, was searched.", "structures_and_vibrations": "B3LYP-D4 in PySCF, in a C-PCM continuum of water with SMD's radii (but at least 2 Å for metals), then converged the lowest candidates, followed each saddle downhill to both its ends by relaxations in short steps, and gave the vibrations, by differences of its forces. Its basis is def2-SVP on H to F, and def2-TZVP on heavier atoms without the main groups' f functions, with diffuse functions on N, chalcogens and halogens. Every structure, vibration and energy here is from DFT or beyond. ", "energies": "Final energies are single points by PySCF, in the def2-TZVPD basis with density fitting, in SMD's continuum of water at 25 °C, with SMD18's radii for Br and I and at least 2 Å for each metal. Elements past Kr have def2's scalar-relativistic core potentials, and there is no other relativity, no spin–orbit coupling and no counterpoise correction. The second continuum is C-PCM, with 1.2 times the van der Waals radii (1.32 Å for H, and at least 2.4 Å for metals) and no surface tensions. The values in a vacuum are on the same structures. There most ions with two or more negative charges don't bind their last electrons, which only the basis holds in. CCSD(T) is a composite estimate of its basis limit in a vacuum, with ωB97M-V's solvation energy added: Hartree–Fock in quadruple zeta, MP2's correlation extrapolated from triple and quadruple zeta (both by PySCF), and Psi4's DLPNO-CCSD(T) less its local MP2 in triple zeta, with its normal cut-offs, but for a tight one on pairs and looser ones on triples. The bases are jun-cc-pV(n+d)Z for H, B to F and Al to Cl, cc-pwCVnZ for the d block, and aug-cc-pwCVnZ less its highest diffuse shell for the heavier p block, with core potentials from Cu on. The d block's outer cores and the heavier p block's d shells are correlated, and other cores are frozen. On 14 small reactions of ours, the local approximation was 0.014 eV (0.6% of their mean size) from canonical CCSD(T) on average, and at most 0.04 eV (3%), and bound every complex a little too weakly.", "charges_and_bond_orders": "Charges, Wiberg's bond orders (both in intrinsic atomic orbitals) and frontier levels are ωB97M-V's in SMD. Atoms are numbered by their lines in that point's own structure, and angles are in degrees.", "free_energies": "A free energy adds to each method's energy the zero-point and thermal terms of a rigid rotor and harmonic oscillator, with Grimme's free-rotor entropy for soft modes, at 1 mol/L. Each state is the lowest arrangement that was found for it, with no symmetry number or entropy of conformers, so values are for one bond. Changes of conformer and of hydrogen bonds, the moves of protons away from an intermediate's centre or within the reactants' and products' complexes, and a metal's uptake of water are all taken to be fast.", "barriers_and_rates": "The barrier is the largest rise in free energy along the path, from the separate reactants, their complex, or any intermediate that is reached before that rise's top. B3LYP-D4, with estimated thermal terms, judges which minima off the path are so reached. But where such a minimum seemed deep enough to raise the barrier, and its way in lay within about 30 kJ/mol of that top, ωB97M-V at 25 °C settles it for all methods. Every method's barrier is along the path that is lowest by ωB97M-V, which needn't be its own lowest. Rates are Eyring's, with no tunnelling or recrossing. The continuum is that of pure water at 25 °C at every temperature, which is a rough stand-in for a hot or concentrated bath, and its own entropy is counted in the energy. Bringing molecules together costs a gas's entropy here, so a barrier from the separate reactants probably grows too fast with temperature, by roughly 15 kJ/mol in 100 K, and these rates give no reliable activation energy."}, "known_errors": "These calculations missed their check against measurements, in every method. On 31 measured rates of molecules in water, ωB97M-V's barriers are 13 kJ/mol (17%) off on average, which is over a hundredfold in rate. It orders 49 of 53 clearly different pairs of molecules' rates rightly, but its differences are about as far off as the measured ones are large. Against 19 etch rates of Si, Ge and their compounds, each taken as one site's barrier, it's 27 kJ/mol (30%) off, and orders only 16 of 21 clear pairs rightly, so it doesn't predict selectivities. Its 22 activation energies are 30 kJ/mol (51%) too low on average. No molecule tested an oxidation, fluoride's attack on Si, or any bond of Si or Ge but Si–O, and nothing tested HfO₂, ZrO₂, a low-k film or any III–V compound but AlN. For Si–N bonds, ωB97M-V's barriers are 38 kJ/mol (40%) too low on average against six etch rates of silicon nitride, and they wrongly make it faster than silica in dilute HF. In our own tests, three new searches in place of the one, with an earlier and less thorough way of following them up, moved 102 barriers by 4 kJ/mol (6%) on average, 13 of them by over 10, and by at most 26. Converging and vibrating the structures again in a triple-zeta basis on every atom moved 21 smaller cases' barriers by 1.2 kJ/mol (1.4%) on average, and by at most 4. The forces leave out the grid's response. Adding it, on a finer grid, moved 34 structures' free energies by 0.3 kJ/mol on average (0.4% of a typical barrier), and by at most 3.", "separate_reactants": {"about": "The zero of every level is the cluster alone at 1 mol/L, and the etchant together with its waters at 13.8 mol/L, which is pure water's 55.3 shared among such clusters, each in the continuum.", "cluster": {"centre": "Si2", "centre's_charge": 1.97, "centre's_neighbours": [{"atoms": "Si2–N8", "group": "NH(Si), which leaves", "length_ang": 1.686, "bond_order": 0.83, "charge": -1.22, "hydrogen_bonds_accepted": 0}, {"atoms": "Si2–F1", "group": "F", "length_ang": 1.616, "bond_order": 0.62, "charge": -0.58, "hydrogen_bonds_accepted": 0, "angle_from_the_leaving_atom": 112}, {"atoms": "Si2–F3", "group": "F", "length_ang": 1.614, "bond_order": 0.63, "charge": -0.58, "hydrogen_bonds_accepted": 0, "angle_from_the_leaving_atom": 110}, {"atoms": "Si2–N4", "group": "NH(Si)", "length_ang": 1.685, "bond_order": 0.83, "charge": -1.22, "hydrogen_bonds_accepted": 0, "angle_from_the_leaving_atom": 111}], "highest_filled_eV": -9.753, "lowest_empty_eV": 0.739, "imaginary_modes_counted_as_real_per_cm": ["31i", "10i"]}, "etchant_with_its_waters": {"molecules": "4 H₂O", "highest_filled_eV": -11.552}}, "mechanism": "associative: the centre takes a new group, and the bond breaks afterwards", "lowest_path_found": [{"point": "the reactants' complex", "molecules": "Si₃H₇N₃F₂ + 4 H₂O", "free_energy_at_25_C_kJ_per_mol": {"ωB97M-V": 26.8, "PBE0-D3(BJ)": 22.9, "r²SCAN-D4": 22.2, "LC-ωPBE-D3(BJ)": 26.0, "ωB97M-V in C-PCM": 33.1}, "energy_without_thermal_terms_by_ωB97M-V_kJ_per_mol": -25.1, "centre": "Si2", "centre's_charge": 1.96, "centre's_neighbours": [{"atoms": "Si2–N8", "group": "NH(Si), which leaves", "length_ang": 1.687, "bond_order": 0.83, "charge": -1.21, "hydrogen_bonds_accepted": 0}, {"atoms": "Si2–F1", "group": "F", "length_ang": 1.613, "bond_order": 0.63, "charge": -0.58, "hydrogen_bonds_accepted": 0, "angle_from_the_leaving_atom": 111}, {"atoms": "Si2–F3", "group": "F", "length_ang": 1.616, "bond_order": 0.62, "charge": -0.57, "hydrogen_bonds_accepted": 1, "angle_from_the_leaving_atom": 112}, {"atoms": "Si2–N4", "group": "NH(Si)", "length_ang": 1.684, "bond_order": 0.83, "charge": -1.21, "hydrogen_bonds_accepted": 0, "angle_from_the_leaving_atom": 111}], "imaginary_modes_counted_as_real_per_cm": ["18i"]}, {"point": "saddle 1", "what": "Between the two ends of its descents, Si2–O12 forms.", "unstable_mode_per_cm": "119i", "that_mode_mostly_changes": ["Si2–O12"], "free_energy_at_25_C_kJ_per_mol": {"ωB97M-V": 51.5, "PBE0-D3(BJ)": 57.2, "r²SCAN-D4": 52.5, "LC-ωPBE-D3(BJ)": 54.5, "ωB97M-V in C-PCM": 53.3}, "energy_without_thermal_terms_by_ωB97M-V_kJ_per_mol": -7.3, "centre": "Si2", "centre's_charge": 1.92, "centre's_neighbours": [{"atoms": "Si2–N8", "group": "NH(Si), which leaves", "length_ang": 1.715, "bond_order": 0.77, "charge": -1.19, "hydrogen_bonds_accepted": 1}, {"atoms": "Si2–F1", "group": "F", "length_ang": 1.637, "bond_order": 0.59, "charge": -0.6, "hydrogen_bonds_accepted": 0, "angle_from_the_leaving_atom": 102}, {"atoms": "Si2–F3", "group": "F", "length_ang": 1.614, "bond_order": 0.63, "charge": -0.58, "hydrogen_bonds_accepted": 0, "angle_from_the_leaving_atom": 116}, {"atoms": "Si2–N4", "group": "NH(Si)", "length_ang": 1.713, "bond_order": 0.78, "charge": -1.19, "hydrogen_bonds_accepted": 1, "angle_from_the_leaving_atom": 117}, {"atoms": "Si2–O12", "group": "OH₂", "length_ang": 2.411, "bond_order": 0.16, "charge": -0.75, "hydrogen_bonds_accepted": 0, "angle_from_the_leaving_atom": 81}]}, {"point": "intermediate 1", "what": "an adduct", "molecules": "Si₃H₉N₃OF₂ + 3 H₂O", "free_energy_at_25_C_kJ_per_mol": {"ωB97M-V": 44.6, "PBE0-D3(BJ)": 46.3, "r²SCAN-D4": 42.4, "LC-ωPBE-D3(BJ)": 42.8, "ωB97M-V in C-PCM": 48.3}, "energy_without_thermal_terms_by_ωB97M-V_kJ_per_mol": -15.2, "centre": "Si2", "centre's_charge": 1.89, "centre's_neighbours": [{"atoms": "Si2–N8", "group": "NH(Si), which leaves", "length_ang": 1.725, "bond_order": 0.76, "charge": -1.2, "hydrogen_bonds_accepted": 0}, {"atoms": "Si2–F1", "group": "F", "length_ang": 1.683, "bond_order": 0.54, "charge": -0.64, "hydrogen_bonds_accepted": 0, "angle_from_the_leaving_atom": 97}, {"atoms": "Si2–F3", "group": "F", "length_ang": 1.64, "bond_order": 0.6, "charge": -0.59, "hydrogen_bonds_accepted": 0, "angle_from_the_leaving_atom": 122}, {"atoms": "Si2–N4", "group": "NH(Si)", "length_ang": 1.744, "bond_order": 0.72, "charge": -1.18, "hydrogen_bonds_accepted": 1, "angle_from_the_leaving_atom": 117}, {"atoms": "Si2–O9", "group": "OH₂", "length_ang": 1.954, "bond_order": 0.35, "charge": -0.72, "hydrogen_bonds_accepted": 0, "angle_from_the_leaving_atom": 86}], "imaginary_modes_counted_as_real_per_cm": ["40i"]}, {"point": "saddle 2", "what": "Between the two ends of its descents, H27 moves from O12 to O10.", "unstable_mode_per_cm": "521i", "that_mode_mostly_changes": ["O12–H27", "O10–H27"], "free_energy_at_25_C_kJ_per_mol": {"ωB97M-V": 56.7, "PBE0-D3(BJ)": 54.9, "r²SCAN-D4": 44.4, "LC-ωPBE-D3(BJ)": 54.2, "ωB97M-V in C-PCM": 64.3}, "energy_without_thermal_terms_by_ωB97M-V_kJ_per_mol": 1.9, "centre": "Si2", "centre's_charge": 1.86, "centre's_neighbours": [{"atoms": "Si2–N8", "group": "NH(Si), which leaves", "length_ang": 1.761, "bond_order": 0.69, "charge": -1.17, "hydrogen_bonds_accepted": 1}, {"atoms": "Si2–F1", "group": "F", "length_ang": 1.764, "bond_order": 0.42, "charge": -0.63, "hydrogen_bonds_accepted": 0, "angle_from_the_leaving_atom": 88}, {"atoms": "Si2–F3", "group": "F", "length_ang": 1.7, "bond_order": 0.51, "charge": -0.65, "hydrogen_bonds_accepted": 0, "angle_from_the_leaving_atom": 94}, {"atoms": "Si2–N4", "group": "NH(Si)", "length_ang": 1.734, "bond_order": 0.76, "charge": -1.18, "hydrogen_bonds_accepted": 0, "angle_from_the_leaving_atom": 116}, {"atoms": "Si2–O12", "group": "OH", "length_ang": 1.726, "bond_order": 0.61, "charge": -0.78, "hydrogen_bonds_accepted": 1, "angle_from_the_leaving_atom": 119}], "other_changing_bonds": [{"atoms": "O10–H27", "length_ang": 1.18, "bond_order": 0.45}, {"atoms": "O12–H27", "length_ang": 1.241, "bond_order": 0.38}]}, {"point": "intermediate 2", "what": "an adduct", "molecules": "Si₃H₉N₃OF₂ + 3 H₂O", "free_energy_at_25_C_kJ_per_mol": {"ωB97M-V": 24.6, "PBE0-D3(BJ)": 30.2, "r²SCAN-D4": 24.7, "LC-ωPBE-D3(BJ)": 22.8, "ωB97M-V in C-PCM": 30.7}, "energy_without_thermal_terms_by_ωB97M-V_kJ_per_mol": -33.7, "centre": "Si2", "centre's_charge": 1.87, "centre's_neighbours": [{"atoms": "Si2–N8", "group": "NH(Si), which leaves", "length_ang": 1.753, "bond_order": 0.7, "charge": -1.18, "hydrogen_bonds_accepted": 0}, {"atoms": "Si2–F1", "group": "F", "length_ang": 1.716, "bond_order": 0.48, "charge": -0.62, "hydrogen_bonds_accepted": 1, "angle_from_the_leaving_atom": 93}, {"atoms": "Si2–F3", "group": "F", "length_ang": 1.771, "bond_order": 0.41, "charge": -0.64, "hydrogen_bonds_accepted": 0, "angle_from_the_leaving_atom": 87}, {"atoms": "Si2–N4", "group": "NH(Si)", "length_ang": 1.753, "bond_order": 0.7, "charge": -1.18, "hydrogen_bonds_accepted": 0, "angle_from_the_leaving_atom": 114}, {"atoms": "Si2–O11", "group": "OH", "length_ang": 1.675, "bond_order": 0.71, "charge": -0.87, "hydrogen_bonds_accepted": 1, "angle_from_the_leaving_atom": 123}], "imaginary_modes_counted_as_real_per_cm": ["47i", "7i"]}, {"point": "saddle 3", "what": "Between the two ends of its descents, H22 moves from O10 to O12 and H26 moves from O12 to N8.", "unstable_mode_per_cm": "408i", "that_mode_mostly_changes": ["O10–H22", "O12–H22"], "free_energy_at_25_C_kJ_per_mol": {"ωB97M-V": 52.4, "PBE0-D3(BJ)": 47.8, "r²SCAN-D4": 37.5, "LC-ωPBE-D3(BJ)": 49.2, "ωB97M-V in C-PCM": 62.2}, "energy_without_thermal_terms_by_ωB97M-V_kJ_per_mol": -9.9, "centre": "Si2", "centre's_charge": 1.86, "centre's_neighbours": [{"atoms": "Si2–N8", "group": "NH(Si), which leaves", "length_ang": 1.783, "bond_order": 0.65, "charge": -1.15, "hydrogen_bonds_accepted": 1}, {"atoms": "Si2–F1", "group": "F", "length_ang": 1.773, "bond_order": 0.4, "charge": -0.61, "hydrogen_bonds_accepted": 1, "angle_from_the_leaving_atom": 87}, {"atoms": "Si2–F3", "group": "F", "length_ang": 1.712, "bond_order": 0.5, "charge": -0.65, "hydrogen_bonds_accepted": 0, "angle_from_the_leaving_atom": 93}, {"atoms": "Si2–N4", "group": "NH(Si)", "length_ang": 1.736, "bond_order": 0.75, "charge": -1.19, "hydrogen_bonds_accepted": 0, "angle_from_the_leaving_atom": 115}, {"atoms": "Si2–O9", "group": "OH", "length_ang": 1.691, "bond_order": 0.69, "charge": -0.87, "hydrogen_bonds_accepted": 1, "angle_from_the_leaving_atom": 120}], "other_changing_bonds": [{"atoms": "N8–H26", "length_ang": 1.613, "bond_order": 0.2}, {"atoms": "O10–H22", "length_ang": 1.283, "bond_order": 0.36}, {"atoms": "O12–H22", "length_ang": 1.15, "bond_order": 0.48}, {"atoms": "O12–H26", "length_ang": 1.048, "bond_order": 0.63}]}, {"point": "intermediate 3", "what": "an adduct", "molecules": "Si₃H₉N₃OF₂ + 3 H₂O", "free_energy_at_25_C_kJ_per_mol": {"ωB97M-V": 3.8, "PBE0-D3(BJ)": 4.4, "r²SCAN-D4": -0.6, "LC-ωPBE-D3(BJ)": 2.1, "ωB97M-V in C-PCM": 7.4}, "energy_without_thermal_terms_by_ωB97M-V_kJ_per_mol": -59.2, "centre": "Si2", "centre's_charge": 1.91, "centre's_neighbours": [{"atoms": "Si2–N8", "group": "NH₂(Si), which leaves", "length_ang": 2.019, "bond_order": 0.4, "charge": -0.95, "hydrogen_bonds_accepted": 0}, {"atoms": "Si2–F1", "group": "F", "length_ang": 1.645, "bond_order": 0.58, "charge": -0.6, "hydrogen_bonds_accepted": 0, "angle_from_the_leaving_atom": 85}, {"atoms": "Si2–F3", "group": "F", "length_ang": 1.694, "bond_order": 0.52, "charge": -0.64, "hydrogen_bonds_accepted": 0, "angle_from_the_leaving_atom": 175}, {"atoms": "Si2–N4", "group": "NH(Si)", "length_ang": 1.726, "bond_order": 0.77, "charge": -1.2, "hydrogen_bonds_accepted": 0, "angle_from_the_leaving_atom": 92}, {"atoms": "Si2–O12", "group": "OH", "length_ang": 1.658, "bond_order": 0.72, "charge": -0.9, "hydrogen_bonds_accepted": 1, "angle_from_the_leaving_atom": 85}]}, {"point": "saddle 4", "what": "Between the two ends of its descents, Si2–N8 breaks.", "unstable_mode_per_cm": "155i", "that_mode_mostly_changes": ["Si2–N8"], "free_energy_at_25_C_kJ_per_mol": {"ωB97M-V": 7.7, "PBE0-D3(BJ)": 9.8, "r²SCAN-D4": 3.5, "LC-ωPBE-D3(BJ)": 11.8, "ωB97M-V in C-PCM": 9.0}, "energy_without_thermal_terms_by_ωB97M-V_kJ_per_mol": -51.8, "centre": "Si2", "centre's_charge": 1.94, "centre's_neighbours": [{"atoms": "Si2–N8", "group": "NH₂(Si), which leaves", "length_ang": 2.443, "bond_order": 0.21, "charge": -0.99, "hydrogen_bonds_accepted": 0}, {"atoms": "Si2–F1", "group": "F", "length_ang": 1.648, "bond_order": 0.57, "charge": -0.62, "hydrogen_bonds_accepted": 0, "angle_from_the_leaving_atom": 172}, {"atoms": "Si2–F3", "group": "F", "length_ang": 1.622, "bond_order": 0.61, "charge": -0.59, "hydrogen_bonds_accepted": 0, "angle_from_the_leaving_atom": 77}, {"atoms": "Si2–N4", "group": "NH(Si)", "length_ang": 1.707, "bond_order": 0.79, "charge": -1.2, "hydrogen_bonds_accepted": 0, "angle_from_the_leaving_atom": 88}, {"atoms": "Si2–O9", "group": "OH", "length_ang": 1.632, "bond_order": 0.76, "charge": -0.9, "hydrogen_bonds_accepted": 1, "angle_from_the_leaving_atom": 84}]}, {"point": "the products' complex", "molecules": "Si₃H₁₁N₃O₂F₂ + 2 H₂O", "free_energy_at_25_C_kJ_per_mol": {"ωB97M-V": -41.7, "PBE0-D3(BJ)": -35.2, "r²SCAN-D4": -46.4, "LC-ωPBE-D3(BJ)": -40.1, "ωB97M-V in C-PCM": -38.8}, "energy_without_thermal_terms_by_ωB97M-V_kJ_per_mol": -110.4, "centre": "Si2", "centre's_charge": 1.9, "centre's_neighbours": [{"atoms": "Si2–N8", "group": "NH₃(Si), which leaves", "length_ang": 3.802, "bond_order": 0, "charge": -0.8, "hydrogen_bonds_accepted": 0}, {"atoms": "Si2–F1", "group": "F", "length_ang": 1.756, "bond_order": 0.43, "charge": -0.64, "hydrogen_bonds_accepted": 0}, {"atoms": "Si2–F3", "group": "F", "length_ang": 1.709, "bond_order": 0.49, "charge": -0.66, "hydrogen_bonds_accepted": 0}, {"atoms": "Si2–N4", "group": "NH(Si)", "length_ang": 1.731, "bond_order": 0.75, "charge": -1.2, "hydrogen_bonds_accepted": 0}, {"atoms": "Si2–O9", "group": "OH", "length_ang": 1.676, "bond_order": 0.71, "charge": -0.92, "hydrogen_bonds_accepted": 0}, {"atoms": "Si2–O12", "group": "OH", "length_ang": 1.704, "bond_order": 0.62, "charge": -0.86, "hydrogen_bonds_accepted": 2}]}], "barrier": {"at_25_C_kJ_per_mol": {"ωB97M-V": 56.7, "PBE0-D3(BJ)": 57.2, "r²SCAN-D4": 52.5, "LC-ωPBE-D3(BJ)": 54.5, "ωB97M-V in C-PCM": 64.3}, "range_over_the_methods_kJ_per_mol": 11.8, "that_range_as_percent_of_ωB97M-V's_barrier": 21, "by_ωB97M-V_it_runs": "from the separate reactants to saddle 2", "its_parts_by_ωB97M-V_kJ_per_mol": {"energy_in_a_vacuum": 9.9, "the_continuum": -8.1, "zero_point_energy": 3.0, "thermal_enthalpy": -4.4, "minus_T_times_entropy": 56.3}, "the_same_rise_by_the_structures'_B3LYP-D4_kJ_per_mol": 64.9}, "rates": [{"celsius": 25, "barrier_by_ωB97M-V_kJ_per_mol": 56.7, "log10_of_the_rate_per_second_in_pure_water": {"ωB97M-V": 2.9, "PBE0-D3(BJ)": 2.8, "r²SCAN-D4": 3.6, "LC-ωPBE-D3(BJ)": 3.2, "ωB97M-V in C-PCM": 1.5}}, {"celsius": 80, "barrier_by_ωB97M-V_kJ_per_mol": 67.4, "log10_of_the_rate_per_second_in_pure_water": {"ωB97M-V": 2.9, "PBE0-D3(BJ)": 3.0, "r²SCAN-D4": 3.7, "LC-ωPBE-D3(BJ)": 3.3, "ωB97M-V in C-PCM": 1.8}}, {"celsius": 160, "barrier_by_ωB97M-V_kJ_per_mol": 82.9, "log10_of_the_rate_per_second_in_pure_water": {"ωB97M-V": 3.0, "PBE0-D3(BJ)": 3.2, "r²SCAN-D4": 3.8, "LC-ωPBE-D3(BJ)": 3.3, "ωB97M-V in C-PCM": 2.0}}], "another_path": {"mechanism": "associative: the centre takes a new group, and the bond breaks afterwards", "points": ["the reactants' complex", "saddle 1", "intermediate 1", {"point": "saddle 5", "what": "Between the two ends of its descents, H20 moves from O9 to N8, H22 moves from O10 to O9 and H27 moves from O12 to O10.", "unstable_mode_per_cm": "616i", "that_mode_mostly_changes": ["O9–H22", "O10–H22"], "free_energy_at_25_C_kJ_per_mol": {"ωB97M-V": 57.0, "PBE0-D3(BJ)": 53.6, "r²SCAN-D4": 42.6, "LC-ωPBE-D3(BJ)": 52.9, "ωB97M-V in C-PCM": 66.2}, "energy_without_thermal_terms_by_ωB97M-V_kJ_per_mol": 4.1, "centre": "Si2", "centre's_charge": 1.86, "centre's_neighbours": [{"atoms": "Si2–N8", "group": "NH(Si), which leaves", "length_ang": 1.784, "bond_order": 0.65, "charge": -1.15, "hydrogen_bonds_accepted": 1}, {"atoms": "Si2–F1", "group": "F", "length_ang": 1.75, "bond_order": 0.42, "charge": -0.65, "hydrogen_bonds_accepted": 0, "angle_from_the_leaving_atom": 87}, {"atoms": "Si2–F3", "group": "F", "length_ang": 1.718, "bond_order": 0.49, "charge": -0.66, "hydrogen_bonds_accepted": 0, "angle_from_the_leaving_atom": 93}, {"atoms": "Si2–N4", "group": "NH(Si)", "length_ang": 1.742, "bond_order": 0.74, "charge": -1.19, "hydrogen_bonds_accepted": 0, "angle_from_the_leaving_atom": 115}, {"atoms": "Si2–O12", "group": "OH", "length_ang": 1.691, "bond_order": 0.68, "charge": -0.86, "hydrogen_bonds_accepted": 1, "angle_from_the_leaving_atom": 119}], "other_changing_bonds": [{"atoms": "N8–H20", "length_ang": 1.668, "bond_order": 0.17}, {"atoms": "O9–H20", "length_ang": 1.033, "bond_order": 0.66}, {"atoms": "O9–H22", "length_ang": 1.229, "bond_order": 0.4}, {"atoms": "O10–H22", "length_ang": 1.192, "bond_order": 0.44}, {"atoms": "O10–H27", "length_ang": 1.025, "bond_order": 0.66}, {"atoms": "O12–H27", "length_ang": 1.554, "bond_order": 0.17}]}, "intermediate 3", "saddle 4", "the products' complex"], "barrier_at_25_C_kJ_per_mol": {"ωB97M-V": 57.0, "PBE0-D3(BJ)": 57.2, "r²SCAN-D4": 52.5, "LC-ωPBE-D3(BJ)": 54.5, "ωB97M-V in C-PCM": 66.2}}, "net_reaction": {"about": "That bond's reaction with the neutral reagent, between separate molecules in the continuum with no explicit water, each at 1 mol/L but for water, which is pure. Against eight measured equilibria, ωB97M-V's net reactions are 28 kJ/mol (109%) too favourable for the four in which HF replaces a borate's OH, and 6 (47%) off on average for the rest.", "smiles": "F[Si]1(F)N[SiH2]N[SiH2]N1 + O >> N[SiH2]N[SiH2]N[Si](O)(F)F", "free_energy_at_25_C_kJ_per_mol": {"ωB97M-V": -27.5, "PBE0-D3(BJ)": -31.9, "r²SCAN-D4": -37.4, "LC-ωPBE-D3(BJ)": -24.6, "CCSD(T)": -24.8, "ωB97M-V in C-PCM": -32.3}, "energy_without_thermal_terms_by_ωB97M-V_kJ_per_mol": -66.2}, "other_saddles_or_held_points": {"about": "These are the structures' own B3LYP-D4 energies, with no thermal terms, above the reactants' complex. None is on the paths above.", "list": [{"between": ["intermediate 2", "an adduct"], "is_a_saddle": true, "energy_kJ_per_mol": 30.3, "changing_bonds_ang": ["N–H 1.65", "O–H 1.17", "O–H 1.25", "O–H 1.03"]}, {"between": ["intermediate 1", "an adduct"], "is_a_saddle": true, "energy_kJ_per_mol": 50.5, "changing_bonds_ang": ["N–H 1.64", "O–H 1.19", "O–H 1.03", "O–H 1.22", "O–H 1.03", "O–H 1.53"]}]}, "starts_in_the_search": 10475, "series": ["SiF₂ in a ring of NH and SiH₂, in which what changes is the ring's size", "SiF₂–NH in the ring SiF₂NH(SiH₂NH)₂ with each etchant"], "structures_ang": {"the separate cluster": ["F -2.039 1.115 1.892", "Si -0.765 0.181 1.550", "F -0.505 -0.470 3.004", "N 0.544 1.108 1.037", "Si 1.443 1.020 -0.452", "N 0.535 0.011 -1.515", "Si -0.592 -1.253 -1.204", "N -1.136 -1.027 0.433", "H 0.889 1.803 1.705", "H 1.594 2.366 -1.055", "H 2.806 0.498 -0.174", "H 0.693 0.199 -2.508", "H -0.015 -2.618 -1.315", "H -1.705 -1.165 -2.182", "H -1.747 -1.770 0.783"], "the reactants' complex": ["F -2.328 -2.522 -1.597", "Si -1.429 -1.401 -0.862", "F -2.580 -0.317 -0.532", "N -0.262 -0.756 -1.890", "Si 1.473 -0.813 -1.792", "N 1.846 -1.220 -0.146", "Si 0.953 -2.217 0.961", "N -0.724 -2.011 0.544", "O 0.204 2.917 -0.817", "O 1.478 1.466 1.123", "O -2.205 2.436 0.422", "O -0.930 1.037 2.434", "H -0.620 -0.334 -2.751", "H 2.021 -1.810 -2.747", "H 2.047 0.508 -2.133", "H 2.855 -1.241 0.035", "H 1.341 -3.647 0.868", "H 1.193 -1.767 2.351", "H -1.373 -2.472 1.189", "H 0.505 3.837 -0.776", "H 0.752 2.433 -0.146", "H 1.667 0.594 0.718", "H 0.669 1.306 1.667", "H -2.577 1.683 -0.066", "H -1.383 2.669 -0.077", "H -1.458 1.537 1.762", "H -1.134 0.105 2.259"], "saddle 1": ["F -2.196 -0.029 2.233", "Si -1.223 0.066 0.920", "F -1.817 1.457 0.357", "N -1.625 -1.354 0.051", "Si -0.444 -2.509 -0.534", "N 1.051 -2.271 0.299", "Si 1.678 -0.849 1.053", "N 0.340 0.133 1.624", "O -2.303 -0.018 -2.538", "O 1.377 2.759 -1.186", "O 1.237 2.894 1.534", "O 0.088 0.363 -1.081", "H -2.469 -1.806 0.414", "H -0.292 -2.390 -2.004", "H -0.971 -3.866 -0.248", "H 1.704 -3.057 0.242", "H 2.474 -1.235 2.243", "H 2.552 -0.052 0.163", "H 0.274 0.111 2.646", "H -2.363 -0.608 -1.758", "H -2.284 -0.616 -3.300", "H 0.822 3.454 -1.570", "H 1.374 2.934 -0.212", "H 0.957 1.951 1.612", "H 2.093 2.940 1.986", "H 0.547 1.240 -1.149", "H -0.581 0.358 -1.796"], "intermediate 1": ["F 1.320 -0.546 2.712", "Si 0.785 -0.458 1.119", "F 0.859 -2.092 0.998", "N -0.736 0.314 1.480", "Si -1.256 1.683 0.523", "N 0.120 2.541 -0.087", "Si 1.715 1.955 -0.438", "N 2.050 0.565 0.545", "O 0.169 -0.521 -0.734", "O -1.952 -1.991 -1.192", "O -2.831 -1.622 1.349", "O 1.932 -1.388 -2.507", "H -0.812 0.513 2.480", "H -2.152 1.224 -0.567", "H -2.046 2.576 1.407", "H -0.088 3.470 -0.460", "H 1.858 1.643 -1.885", "H 2.718 3.002 -0.114", "H 2.786 0.725 1.233", "H -0.662 -1.063 -0.926", "H 0.859 -0.840 -1.389", "H -2.392 -1.950 -0.304", "H -2.571 -1.566 -1.805", "H -2.607 -2.350 1.949", "H -2.105 -0.957 1.468", "H 2.429 -2.156 -2.182", "H 2.608 -0.711 -2.675"], "saddle 2": ["F -0.268 0.935 0.845", "Si -0.622 0.069 -0.651", "F -1.047 -0.868 -2.004", "N -1.060 1.585 -1.371", "Si -0.053 2.955 -1.032", "N 1.601 2.446 -0.852", "Si 2.215 0.908 -0.339", "N 1.083 -0.361 -0.737", "O -1.861 -0.151 2.835", "O -1.204 -3.283 0.335", "O 1.322 -2.807 0.642", "O -1.699 -0.921 0.266", "H -1.381 1.524 -2.337", "H -0.527 3.694 0.167", "H -0.136 3.896 -2.181", "H 2.304 3.174 -0.996", "H 3.485 0.641 -1.064", "H 2.525 0.873 1.112", "H 1.314 -0.816 -1.623", "H -1.269 0.596 2.632", "H -2.697 0.258 3.108", "H 1.546 -2.679 1.578", "H -0.193 -3.234 0.470", "H 1.322 -1.892 0.240", "H -1.362 -3.734 -0.512", "H -1.823 -0.663 1.221", "H -1.514 -2.148 0.249"], "intermediate 2": ["F -1.550 1.302 -0.218", "Si -1.240 -0.357 0.091", "F -0.932 -2.070 0.413", "N -0.136 -0.007 1.407", "Si 1.211 -1.025 1.623", "N 1.939 -1.373 -0.049", "Si 0.863 -1.680 -1.531", "N -0.452 -0.602 -1.455", "O 0.702 2.727 -0.948", "O -4.693 1.264 1.248", "O -2.882 -0.594 0.318", "O 2.945 1.161 -0.678", "H 0.014 0.976 1.632", "H 0.990 -2.349 2.224", "H 2.291 -0.306 2.330", "H 2.467 -0.490 -0.286", "H 0.582 -3.123 -1.502", "H 1.739 -1.342 -2.673", "H -0.402 0.201 -2.082", "H 0.734 3.547 -0.431", "H -0.123 2.282 -0.666", "H 2.649 -2.117 0.027", "H -4.046 0.613 0.888", "H -3.124 -1.501 0.554", "H 2.145 1.742 -0.733", "H -5.181 1.577 0.473", "H 3.490 1.547 0.024"], "saddle 3": ["F -0.125 0.046 1.070", "Si 1.229 -0.606 0.129", "F 2.566 -1.155 -0.789", "N 1.086 -2.079 1.037", "Si -0.494 -2.688 1.389", "N -1.557 -2.347 0.055", "Si -1.487 -1.045 -1.081", "N 0.169 -0.490 -1.300", "O 2.106 0.751 0.630", "O 0.920 3.083 -0.040", "O -1.213 2.493 1.482", "O 0.156 2.048 -2.097", "H 1.767 -2.796 0.789", "H -1.026 -2.134 2.661", "H -0.411 -4.163 1.557", "H -2.375 -2.954 -0.028", "H -2.324 0.115 -0.689", "H -1.983 -1.529 -2.395", "H 0.606 -0.940 -2.108", "H 3.020 0.748 0.309", "H -0.901 1.562 1.434", "H 0.490 2.612 -1.153", "H 0.124 3.065 0.560", "H -1.175 2.727 2.422", "H 1.465 2.316 0.289", "H 0.119 1.040 -1.812", "H -0.751 2.321 -2.321"], "intermediate 3": ["F 2.171 1.054 -1.638", "Si 1.454 0.425 -0.297", "F 2.771 -0.612 -0.049", "N 1.674 1.205 1.227", "Si 1.143 2.596 2.101", "N -0.499 2.887 1.643", "Si -1.338 1.963 0.476", "N -0.093 1.627 -0.781", "O -1.531 -4.070 -1.190", "O -2.029 -1.400 -1.651", "O 0.992 -3.442 -0.305", "O 0.388 -0.820 -0.546", "H 2.402 0.718 1.754", "H 1.301 2.293 3.547", "H 1.940 3.821 1.821", "H -0.934 3.757 1.954", "H -2.448 2.748 -0.101", "H -1.810 0.637 0.919", "H -0.510 1.188 -1.611", "H -1.799 -3.142 -1.408", "H -1.547 -4.543 -2.036", "H 0.285 2.520 -1.122", "H -2.721 -1.050 -1.070", "H 1.087 -3.743 0.611", "H 0.104 -3.771 -0.596", "H -1.178 -1.100 -1.244", "H 0.724 -1.744 -0.409"], "saddle 4": ["F 2.159 1.509 -1.908", "Si 1.412 1.126 -0.490", "F 2.357 2.080 0.420", "N -0.157 1.687 -0.863", "Si -1.789 1.300 -0.427", "N -1.962 1.554 1.270", "Si -0.641 1.775 2.344", "N 0.601 0.676 1.770", "O 1.795 -0.461 -0.484", "O 0.417 -2.226 0.983", "O 0.965 -1.785 -2.802", "O -1.023 -2.883 -1.238", "H -0.131 2.261 -1.709", "H -2.660 2.193 -1.229", "H -2.146 -0.104 -0.766", "H -2.882 1.399 1.685", "H -0.023 3.122 2.311", "H -1.114 1.496 3.722", "H 1.493 0.752 2.265", "H 1.398 -1.316 -2.054", "H 1.351 -1.099 0.138", "H -0.152 -2.550 0.237", "H 0.908 -2.999 1.298", "H -0.359 -2.527 -1.879", "H 1.627 -2.414 -3.126", "H -1.763 -2.256 -1.278", "H 0.320 -0.310 1.809"], "the products' complex": ["F 0.002 1.173 -0.283", "Si -0.702 1.410 1.308", "F -1.345 1.575 2.883", "N -2.270 1.289 0.585", "Si -2.588 0.930 -1.065", "N -2.015 -0.628 -1.614", "Si -0.449 -1.180 -1.969", "N 0.425 -1.762 -0.458", "O 0.111 2.866 1.482", "O 2.896 0.247 1.409", "O 3.244 -1.562 -0.609", "O 0.153 0.007 1.761", "H 1.466 -1.795 -0.598", "H -2.022 1.950 -1.975", "H -4.063 0.886 -1.226", "H -2.731 -1.358 -1.615", "H 0.432 -0.159 -2.550", "H -0.504 -2.407 -2.789", "H 0.127 -2.705 -0.177", "H 0.637 3.105 0.706", "H 0.276 -1.138 0.368", "H -3.071 1.325 1.214", "H 1.929 0.161 1.587", "H 3.225 -0.884 0.114", "H 3.541 -1.083 -1.398", "H -0.035 -0.302 2.660", "H 3.328 0.037 2.250"], "saddle 5": ["F 0.345 0.901 1.124", "Si -0.595 0.414 -0.269", "F -1.535 -0.126 -1.602", "N -0.751 2.091 -0.712", "Si 0.631 3.115 -0.544", "N 2.073 2.216 -0.920", "Si 2.364 0.521 -0.742", "N 0.876 -0.400 -0.865", "O 1.178 -2.614 0.648", "O -0.502 -2.144 2.317", "O -3.762 -1.851 -0.128", "O -1.620 -0.399 0.803", "H -1.293 2.255 -1.559", "H 0.709 3.720 0.812", "H 0.515 4.239 -1.512", "H 2.885 2.771 -1.196", "H 3.272 0.077 -1.832", "H 3.031 0.188 0.543", "H 0.742 -0.780 -1.805", "H 1.114 -1.777 0.046", "H 2.081 -2.635 1.008", "H 0.377 -2.420 1.560", "H -0.123 -1.748 3.120", "H -4.518 -1.791 0.478", "H -4.113 -1.557 -0.984", "H -2.384 -0.870 0.393", "H -0.997 -1.398 1.817"]}, "run_times": ["search by a learned potential (OrbMol-v2) plus a model of solvation (27 atoms): 898 s on 32 vCPUs (AMD EPYC).", "convergence of saddles, with the descents to their ends, by B3LYP-D4 in C-PCM water, in PySCF, 7 runs (27 atoms): 315 to 842 s each on 8 vCPUs (AMD EPYC, Intel Xeon).", "relaxation of the lowest candidates by B3LYP-D4 in C-PCM water, in PySCF, 7 runs (15 to 27 atoms): 96 to 1,305 s each on 8 vCPUs (AMD EPYC, Intel Xeon).", "vibrations by B3LYP-D4 in C-PCM water, in PySCF, 10 runs (27 atoms): 448 to 730 s each on 32 vCPUs (AMD EPYC, Intel Xeon).", "def2-TZVPD single points in PySCF, in four functionals in SMD water, and in ωB97M-V also in C-PCM and a vacuum, 15 runs (3 to 27 atoms): 18 to 1,329 s each on 4 vCPUs (AMD EPYC, Intel Xeon).", "search by a learned potential (OrbMol-v2) plus a model of solvation, 3 runs (12 to 18 atoms): 123 to 287 s each on 16 vCPUs (AMD EPYC, Intel Xeon).", "vibrations by B3LYP-D4 in C-PCM water, in PySCF, 2 runs (15 to 18 atoms): 188 to 400 s each on 16 vCPUs (AMD EPYC, Intel Xeon).", "relaxation of the lowest candidates by B3LYP-D4 in C-PCM water, in PySCF, 2 runs (3 to 12 atoms): 17 to 133 s each on 4 vCPUs (AMD EPYC).", "vibrations by B3LYP-D4 in C-PCM water, in PySCF, 2 runs (3 to 12 atoms): 7 to 235 s each on 4 vCPUs (AMD EPYC, Intel Xeon).", "search by a learned potential (OrbMol-v2) plus a model of solvation (3 atoms): 10 s on 4 vCPUs (AMD EPYC)."]}